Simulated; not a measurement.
{"formula": "SbP3O9", "space_group": "Cc", "property": "surface energy and band edges", "of": {"face": "(1 0 0)", "terminations": ["half a plane of Sb, with O at 0.92 Å beneath it as cut", "half a plane of Sb, with O at 0.70 Å beneath it as cut"]}, "method": {"name": "r²SCAN on a slab", "program": "dft"}, "notes": ["The cut leaves half of one plane on each side, and a face that ends in a whole plane can have very different values.", "The slab's two sides differ, so its energy and stress are their means, and any pair of numbers is in the order of the terminations.", "The slab is bare and stoichiometric. A learned potential (PET-OMat) chose its cut and starting positions, from which r²SCAN relaxed it, with its middle held.", "The values leave out spin–orbit coupling.", "The remaining notes are on the crystal's structure and ground state.", "The gap in r²SCAN is typically 20 to 30% too narrow, by our tests."], "caution": "Some of these results are doubtful; see the notes after them.", "values": {"mean_surface_energy_J_per_m2": null, "ionisation_energy_eV": null, "electron_affinity_eV": null}, "structure": {"cell": {"a": 13.938, "b": 6.595, "c": 10.267, "beta": 124.76}, "sites": [["Sb", "4a", 0, 0.2667, 0], ["P", "4a", 0.17, 0.1424, 0.8796], ["P", "4a", 0.2449, 0.4263, 0.736], ["P", "4a", 0.3437, 0.0611, 0.6758], ["O", "4a", 0.0614, 0.2432, 0.8481], ["O", "4a", 0.1601, 0.0357, 0.2872], ["O", "4a", 0.1215, 0.5066, 0.1158], ["O", "4a", 0.2504, 0.3171, 0.8776], ["O", "4a", 0.2647, 0.2514, 0.6465], ["O", "4a", 0.248, 0.1035, 0.0682], ["O", "4a", 0.3408, 0.5755, 0.8029], ["O", "4a", 0.402, 0.0038, 0.3461], ["O", "4a", 0.42, 0.1045, 0.6219]], "relaxed_in": "r²SCAN", "starting_structure": "a calculated one from the Alexandria database", "slab": {"atoms": 78, "thickness_A": 17.2, "surface_cell": {"a": 6.59, "b": 10.27, "gamma": 90.0}}}, "ground_state": {"method": "r²SCAN", "program": "dft", "energy_above_hull_meV_per_atom": 0, "magnetic_order": "none"}, "notes_on_the_results": {"notes": ["More than 3.5 Å below the face, neighbouring atoms move 0.6 Å against each other as the slab relaxes, so it may no longer be a piece of this crystal. So its figures are unreliable, and none is given as a value.", "The cut breaks 7.4 Sb–O (2.05 to 2.34 Å) bonds per nm², besides 1.5 Sb–O (2.91 Å) contacts, for the two new faces together.", "The remaining notes are on the crystal's structure and ground state.", "The crystal's relaxation moved far from the starting structure."], "on_the_method": {"known_error": "None applies, since it gives no value."}}, "run_times": {"this_property": ["The learned potential PET-OMat, first guess at the structure, which DFT may not use (26 atoms): 11 s on 4 vCPUs (Intel Xeon).", "The learned potential PET-OMat, screening and relaxations of candidate slabs, 5 runs (at most 128 atoms): from 4.0 min (1 face) to 13 min (13 faces) on 16 vCPUs, summing to 33 min.", "r²SCAN single point, 19 runs: from 33 s (78 atoms, 8 k-points, cell with vacuum) to 7.2 min (130 atoms, 30 k-points, cell with vacuum) on 16 vCPUs (AMD EPYC), summing to 46 min.", "r²SCAN single point, 2 runs (26 atoms): 28 s (36 k-points) and 31 s (40 k-points) on 4 vCPUs (AMD EPYC).", "r²SCAN single point, 4 runs: from 26 s (26 atoms, 42 k-points) to 1.9 min (52 atoms, 8 k-points, cell with vacuum) on 4 vCPUs (Intel Xeon), summing to 3.6 min.", "r²SCAN relaxation in a fixed cell (52 atoms, 6 k-points, cell with vacuum, 8 steps): 95 s on 4 vCPUs (Intel Xeon 6975P-C).", "r²SCAN relaxation in a fixed cell, 4 runs (cell with vacuum): from 85 s (78 atoms, 4 k-points, 15 steps) to 4.9 min (130 atoms, 4 k-points, 23 steps) on 16 vCPUs (AMD EPYC), summing to 11 min.", "r²SCAN single point with band energies, 2 runs (cell with vacuum): 76 s (78 atoms, 8 k-points, bands at 17 k-points) and 8.2 min (130 atoms, 30 k-points, bands at 14 k-points) on 16 vCPUs (AMD EPYC).", "r²SCAN single point with band energies, 2 runs (26 atoms, bands at 1 k-point): 16 s (18 k-points) and 16 s (24 k-points) on 4 vCPUs (AMD EPYC).", "HSE06 single point with band energies (26 atoms, 18 k-points, bands at 2 k-points): 30 s on 16 vCPUs (AMD EPYC).", "HSE06 single point (78 atoms, 6 k-points, cell with vacuum): 4.7 min on 16 vCPUs (AMD EPYC).", "Together these used 29 vCPU-hours.", "These runs were for 5 cuts of its faces together."]}}